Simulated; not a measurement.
{"material": "HfO2 with La on 6.25% of the cation sites and compensating vacancies on 1.56% of the O sites, as a (111) film at -1% biaxial strain", "series": ["Fluorite oxides with 2 La on cation sites and 1 anion vacancy, in a cell of 32 formula units, as a (111) film at -1% strain: the host changes", "HfO2 with 2 X on cation sites and 1 anion vacancy, in a cell of 32 formula units, as a (111) film at -1% strain: the element X changes", "HfO2 with 2 La on cation sites and 1 anion vacancy, in a cell of 32 formula units, as a (111) film: the strain changes"], "method": "Plane-wave PAW DFT in our DFT code, with static nuclei, in a neutral periodic cell of 32 formula units, Hf30La2O63. Structures were searched with the learned potential PET-MAD, which also proposed the steps, and relaxed on r²SCAN+rVV10's forces at the k-point (¼, ¼, ¼). Values in r²SCAN, PBEsol and LDA are each relaxed again in that functional, on its own lattice, and HSE06's are single points on the r²SCAN+rVV10 structures. Energies, gaps and charges are taken on four k-points that include Γ, after a search for lower electronic states, which also tries spin in the main method, and in the others if the gap is narrow. A gap is between the last filled and the first empty level there, a defect's included. The smooth cutoff is centred at 570 eV, or 510 eV in HSE06. The film is a bulk cell with no surfaces, whose plane is held at this strain from the same composition's stress-free polar phase (positive is tensile). It can stretch and shear out of that plane. The polar phase's long axis is a, its polar and spacer layers alternate along b, and its polar axis is c. Space groups are those of the pure oxides. The starting state was tested for a plateau by relaxing its atoms further, towards 0.001 eV/Å, and then its cell if they moved, and any fall of over 0.5 meV per formula unit was kept. The reversed states and any minimum on a route weren't tested so. The cations are in one fixed quasi-random arrangement. Coordinations are Hoppe's effective ones, with their weighted bond lengths. The dopants' and vacancies' sites aren't searched again in the reversed state, so it can differ in energy. Uniform reversal is a climbing elastic band on which the rows of anions along c are held in step, as is the ions' net shift along a and b. The atoms are otherwise free. A barrier is its top over the starting state. That top wasn't tested for a second unstable direction, so a lower way may lie beside it. The polarisation is half the charge that a reversal moves along c, by Berry phases. Those phases, and the images' and the reversed state's energies, are at (¼, ¼, ¼). The steepest slope is the field along c at which the band's own path would run downhill throughout. Nothing is relaxed in a field, so it only estimates the intrinsic coercive field. Real films switch by nuclei and moving walls, at lower fields. The free path holds no atoms, and its barrier depends on the cell's size. It was searched with PET-MAD, on which its way between the saddles rests. The other methods have only the saddle that is highest in the main one.", "known_errors": ["The checks against measurements give mean differences, for r²SCAN+rVV10 unless another method is named. Our marks were set beforehand. A value's is in brackets, and changes between compositions or stresses have to be within 50% of their size, with 80% going the right way.", "The polarisation by the tetragonal route, against spontaneous ones inferred from Y-doped HfO2 films: 12% off on 3 values (mark 20%). This met our marks.", "That polarisation, against √3 times the remanent one of (111) HfO2 films with Ce, Y or Zr: 2.1 times as large on 5 values (mark 20%); the changes are 46% off; 2 of 2 go the right way. This missed our marks. A remanent value counts only the part of a film that is polar and switches.", "The steepest slope of a uniform reversal's energy against its polarisation, on the route where it's least, against the coercive fields along c of (111) HfO2 films with Ce, Y or Zr: 7.7 times as large on 5 values (mark 50%). This missed our marks. Films switch by nuclei and moving walls.", "Barriers have no measured values. Other dopants weren't checked, nor the effects of vacancies or strain.", "VASP's r²SCAN+rVV10 differs by 4% on 22 barriers (of 74 meV per formula unit on average).", "In undoped crystals, on 24 barriers (of 106 meV per formula unit on average), the differences from the RPA are 5% for r²SCAN+rVV10, 7% for r²SCAN, 5% for PBEsol, 9% for LDA and 12% for HSE06.", "The free path is searched twice, the second time harder, and the lower sound one is kept. ", "Our DFT code warns that the Berry phases' mesh is coarse, but 2×2×4 k-points changed 15 polarisations by 0.3% at most.", "Another quasi-random arrangement of the dopants changed 48 uniform barriers by 11% on average, and 37 meV per formula unit at most."], "starting_state": {"r²SCAN+rVV10": {"a_b_c_A": [5.238, 5.027, 5.082], "angles_deg": [89.1, 89.2, 89.3], "volume_per_cation_site_A3": 33.44, "by_element": {"La": {"coordination": 6.5, "bond_A": 2.381, "bader_charge_e": 2.13}, "Hf": {"coordination": 6.6, "bond_A": 2.123, "bader_charge_e": 2.72}, "O": {"coordination": 3.3, "bond_A": 2.128, "bader_charge_e": -1.36}}, "mean_anion_shifts_from_fluorite_A": {"tetragonal_along_a": 0.345, "polar_along_c": 0.281, "antipolar_along_c": 0.282}, "mean_stress_in_the_plane_GPa": -3.6}, "gap_eV": {"r²SCAN+rVV10": 3.98, "HSE06": 5.05}}, "uniform_reversal": {"by the tetragonal structure": {"motion": "The threefold oxygens go back through their fluorite sites, and the same layers end polar.", "barrier_meV_per_formula_unit": {"r²SCAN+rVV10": 81.4, "r²SCAN": 75.6, "PBEsol": 72.9, "LDA": 77.1, "HSE06": 68.1}, "polarisation_uC_per_cm2": {"r²SCAN+rVV10": 49.3, "r²SCAN": 47.5, "PBEsol": 49.4, "LDA": 51.2}, "steepest_slope_as_a_field_there_and_back_MV_per_cm": {"r²SCAN+rVV10": [11.4, 10.6], "r²SCAN": [10.7, 9.6], "PBEsol": [10.3, 10.1], "LDA": [12.5, 11.1]}, "reversed_state's_energy_meV_per_formula_unit": {"r²SCAN+rVV10": 52.7, "r²SCAN": 50.6, "PBEsol": 45.9, "LDA": 48.0}, "r²SCAN+rVV10": {"tetragonal_minimum": "a distorted one, in which only 34% of the Hf and Zr that could have eight bonds keep them", "polarisation_normal_to_the_film_uC_per_cm2": 29.0, "anions'_mean_travel_against_the_cations_A": 0.537, "effective_charge_of_an_anion_over_that_travel_e": -1.95, "images": {"charge_switched_uC_per_cm2": [0.0, 6.4, 14.1, 22.0, 29.4, 37.3, 44.2, 54.3, 65.3, 75.9, 84.1, 91.3, 98.6], "energy_meV_per_formula_unit": [0.0, 9.1, 27.0, 44.5, 52.6, 45.1, 37.6, 49.7, 73.8, 81.5, 76.5, 61.3, 52.7], "largest_force_left_eV_per_A": 0.04}}, "top": {"r²SCAN+rVV10": {"a_b_c_A": [5.261, 5.082, 5.083], "angles_deg": [88.5, 89.0, 88.5], "volume_per_cation_site_A3": 33.95, "by_element": {"La": {"coordination": 6.7, "bond_A": 2.374, "bader_charge_e": 2.13}, "Hf": {"coordination": 6.3, "bond_A": 2.116, "bader_charge_e": 2.73}, "O": {"coordination": 3.2, "bond_A": 2.125, "bader_charge_e": -1.37}}, "mean_anion_shifts_from_fluorite_A": {"tetragonal_along_a": 0.307, "polar_along_c": -0.129, "antipolar_along_c": -0.115}, "mean_stress_in_the_plane_GPa": -2.0}, "gap_eV": {"r²SCAN+rVV10": 4.21, "HSE06": 5.32}}}, "with the layers changing roles": {"motion": "The spacer layers turn polar as the polar ones turn into spacers. Halfway is the Pbcn structure, or the tetragonal one where the antipolar shift vanishes.", "barrier_meV_per_formula_unit": {"r²SCAN+rVV10": 70.9, "r²SCAN": 68.9, "PBEsol": 62.7, "LDA": 61.3, "HSE06": 60.9}, "polarisation_uC_per_cm2": {"r²SCAN+rVV10": 50.5, "r²SCAN": 48.5, "PBEsol": 50.6, "LDA": 53.1}, "steepest_slope_as_a_field_there_and_back_MV_per_cm": {"r²SCAN+rVV10": [11.4, 10.4], "r²SCAN": [11.0, 9.2], "PBEsol": [10.1, 9.0], "LDA": [10.2, 9.4]}, "reversed_state's_energy_meV_per_formula_unit": {"r²SCAN+rVV10": 32.1, "r²SCAN": 30.8, "PBEsol": 29.8, "LDA": 32.3}, "antipolar_shift_near_halfway_A": {"r²SCAN+rVV10": 0.06, "r²SCAN": 0.07, "PBEsol": 0.06, "LDA": 0.04}, "r²SCAN+rVV10": {"polarisation_normal_to_the_film_uC_per_cm2": 29.7, "anions'_mean_travel_against_the_cations_A": 0.551, "effective_charge_of_an_anion_over_that_travel_e": -1.94, "images": {"charge_switched_uC_per_cm2": [0.0, 4.0, 9.2, 15.4, 22.2, 29.6, 38.4, 49.7, 64.3, 69.3, 76.1, 81.8, 87.4, 90.9, 93.5, 96.6, 101.0], "energy_meV_per_formula_unit": [0.0, 3.8, 13.8, 28.3, 42.5, 53.9, 61.7, 66.2, 71.0, 70.1, 65.0, 58.6, 53.3, 48.3, 42.5, 36.3, 32.1], "largest_force_left_eV_per_A": 0.06}}, "top": {"r²SCAN+rVV10": {"a_b_c_A": [5.21, 5.079, 5.077], "angles_deg": [88.6, 89.6, 89.1], "volume_per_cation_site_A3": 33.57, "by_element": {"La": {"coordination": 7.5, "bond_A": 2.406, "bader_charge_e": 2.14}, "Hf": {"coordination": 6.4, "bond_A": 2.123, "bader_charge_e": 2.73}, "O": {"coordination": 3.2, "bond_A": 2.131, "bader_charge_e": -1.37}}, "mean_anion_shifts_from_fluorite_A": {"tetragonal_along_a": 0.282, "polar_along_c": -0.063, "antipolar_along_c": 0.089}, "mean_stress_in_the_plane_GPa": -3.1}, "gap_eV": {"r²SCAN+rVV10": 4.5, "HSE06": 5.65}}}, "across the cation planes": {"motion": "The threefold oxygens go on through a plane of cations, by the Pbcm structure. That moves charge the opposite way to the other two routes.", "barrier_meV_per_formula_unit": {"r²SCAN+rVV10": 148.3, "r²SCAN": 159.8, "PBEsol": 148.6, "LDA": 146.0, "HSE06": 173.0}, "polarisation_uC_per_cm2": {"r²SCAN+rVV10": 65.3, "r²SCAN": 66.7, "PBEsol": 65.6, "LDA": 65.2}, "steepest_slope_as_a_field_there_and_back_MV_per_cm": {"r²SCAN+rVV10": [17.1, 16.8], "r²SCAN": [18.0, 17.7], "PBEsol": [17.5, 17.2], "LDA": [18.1, 17.5]}, "reversed_state's_energy_meV_per_formula_unit": {"r²SCAN+rVV10": 8.6, "r²SCAN": 9.3, "PBEsol": 8.3, "LDA": 7.9}, "r²SCAN+rVV10": {"polarisation_normal_to_the_film_uC_per_cm2": 38.4, "anions'_mean_travel_against_the_cations_A": 0.676, "effective_charge_of_an_anion_over_that_travel_e": -2.05, "images": {"charge_switched_uC_per_cm2": [0.0, 6.6, 15.5, 28.5, 45.4, 65.3, 83.4, 99.7, 113.3, 123.7, 130.5], "energy_meV_per_formula_unit": [0.0, 8.1, 37.6, 81.7, 127.8, 148.3, 132.9, 94.1, 47.8, 17.1, 8.6], "largest_force_left_eV_per_A": 0.05}}, "top": {"r²SCAN+rVV10": {"a_b_c_A": [5.272, 4.976, 5.019], "angles_deg": [90.4, 89.5, 89.5], "volume_per_cation_site_A3": 32.91, "by_element": {"La": {"coordination": 6.6, "bond_A": 2.407, "bader_charge_e": 2.13}, "Hf": {"coordination": 6.2, "bond_A": 2.111, "bader_charge_e": 2.71}, "O": {"coordination": 3.1, "bond_A": 2.107, "bader_charge_e": -1.36}}, "mean_anion_shifts_from_fluorite_A": {"tetragonal_along_a": 0.355, "polar_along_c": 0.613, "antipolar_along_c": 0.613}, "mean_stress_in_the_plane_GPa": -2.4}, "gap_eV": {"r²SCAN+rVV10": 3.92, "HSE06": 4.97}}}}, "easiest_uniform_route": {"r²SCAN+rVV10": "with the layers changing roles", "r²SCAN": "with the layers changing roles", "PBEsol": "with the layers changing roles", "LDA": "with the layers changing roles", "HSE06": "with the layers changing roles"}, "lowest_free_path_found": {"search": "PET-MAD relaxed 14 paths, towards 3 reversed states. The one that was kept, by its r²SCAN+rVV10 top, began as the route across the cation planes, taken by single rows of oxygen. It has 9 high summits in PET-MAD, of which r²SCAN+rVV10 refined 2.", "barrier_meV_per_formula_unit": {"r²SCAN+rVV10": 39.8, "r²SCAN": 42.6, "PBEsol": 38.9, "LDA": 38.6, "HSE06": 43.2}, "PET-MAD": {"deepest_well_on_the_way_under_both_polar_states_meV_per_formula_unit": 7}, "r²SCAN+rVV10": {"barrier_eV_per_cell": 1.27, "barrier_over_the_lowest_uniform_one": 0.56, "rows_of_oxygen_at_the_top": {"under a fifth of the way": 6, "on their way": 2, "over four fifths of the way": 0}}, "top": {"r²SCAN+rVV10": {"a_b_c_A": [5.22, 5.038, 5.1], "angles_deg": [88.8, 89.2, 89.4], "volume_per_cation_site_A3": 33.52, "by_element": {"La": {"coordination": 6.4, "bond_A": 2.394, "bader_charge_e": 2.13}, "Hf": {"coordination": 6.6, "bond_A": 2.126, "bader_charge_e": 2.72}, "O": {"coordination": 3.3, "bond_A": 2.128, "bader_charge_e": -1.36}}, "mean_anion_shifts_from_fluorite_A": {"tetragonal_along_a": 0.343, "polar_along_c": 0.403, "antipolar_along_c": 0.41}, "mean_stress_in_the_plane_GPa": -1.1}, "gap_eV": {"r²SCAN+rVV10": 4.05, "HSE06": 5.14}}}, "changes": {"from": "HfO2 with La on 6.25% of the cation sites and compensating vacancies on 1.56% of the O sites, as a (111) film at 0% biaxial strain", "the barrier to uniform reversal by the tetragonal structure, in meV per formula unit": {"r²SCAN+rVV10": 8.2, "r²SCAN": 5.9, "PBEsol": 8.2, "LDA": 11.0, "HSE06": 3.2, "methods_agree_on_the_sign": "yes"}, "the barrier to uniform reversal with the layers changing roles, in meV per formula unit": "Not compared, as the two cases' bands pass by different structures halfway.", "the barrier to uniform reversal across the cation planes, in meV per formula unit": {"r²SCAN+rVV10": -5.2, "r²SCAN": -4.6, "PBEsol": -4.4, "LDA": -5.4, "HSE06": -5.2, "methods_agree_on_the_sign": "yes"}, "the barrier on the lowest free path found, in meV per formula unit": {"methods_agree_on_the_sign": "yes among these, but there is no value in r²SCAN, PBEsol and LDA", "note": "In the other case the free path's top may not be its true saddle. The two paths lead to different reversed states, by different routes, which the methods can rank differently."}, "the polarisation that reverses by the tetragonal structure, in μC/cm²": {"r²SCAN+rVV10": 1.5, "r²SCAN": 1.5, "PBEsol": 1.3, "LDA": 0.9, "methods_agree_on_the_sign": "yes"}, "the polarisation that reverses across the cation planes, in μC/cm²": {"r²SCAN+rVV10": -1.1, "r²SCAN": -1.0, "PBEsol": -0.9, "LDA": -1.0, "methods_agree_on_the_sign": "yes"}}, "r²SCAN+rVV10_structure_at_the_top_with_the_layers_changing_roles": {"cell_A": [[10.418, 0.173, 0.075], [-0.004, 10.159, 0.075], [-0.004, 0.173, 10.153]], "fractional_positions": {"La": "0.9978 0.9934 0.0233; 0.2588 0.4941 0.2603", "Hf": "0.0056 0.0015 0.5207; 0.9854 0.2532 0.2746; 0.9947 0.2589 0.7713; 0.0007 0.5036 0.0156; 0.0143 0.4978 0.5204; 0.9900 0.7485 0.2720; 0.9964 0.7517 0.7663; 0.2420 0.0043 0.2804; 0.2440 0.9941 0.7675; 0.2422 0.2310 0.0014; 0.2627 0.2603 0.5294; 0.2436 0.4999 0.7799; 0.2597 0.7668 0.0336; 0.2608 0.7526 0.5222; 0.4981 0.0097 0.0254; 0.5087 0.9978 0.5280; 0.4950 0.2416 0.2812; 0.4937 0.2576 0.7743; 0.4961 0.5216 0.0053; 0.5058 0.5048 0.5227; 0.5017 0.7591 0.2793; 0.4913 0.7618 0.7746; 0.7450 0.0058 0.2744; 0.7448 0.9951 0.7749; 0.7540 0.2444 0.0136; 0.7593 0.2576 0.5274; 0.7489 0.5072 0.2773; 0.7460 0.4988 0.7767; 0.7498 0.7483 0.0188; 0.7637 0.7546 0.5248", "O": "0.1524 0.1216 0.1380; 0.0863 0.1143 0.3741; 0.1662 0.1117 0.6222; 0.1167 0.1319 0.8750; 0.0884 0.3671 0.1440; 0.1403 0.3627 0.4085; 0.1102 0.3735 0.6543; 0.1425 0.3758 0.9017; 0.1490 0.6175 0.1055; 0.0998 0.6273 0.3893; 0.1681 0.6161 0.6313; 0.0885 0.6082 0.8665; 0.1208 0.8572 0.1636; 0.1551 0.8809 0.4098; 0.1045 0.8738 0.6494; 0.1492 0.8619 0.8887; 0.3945 0.1592 0.1283; 0.3442 0.1386 0.3849; 0.4162 0.1391 0.6360; 0.3562 0.1230 0.8811; 0.4056 0.3713 0.4113; 0.3570 0.3870 0.6520; 0.3880 0.3778 0.9031; 0.4073 0.6588 0.1288; 0.3621 0.6420 0.3925; 0.4185 0.6402 0.6371; 0.3504 0.6314 0.8877; 0.3560 0.9046 0.1463; 0.4041 0.8876 0.3986; 0.3576 0.8825 0.6477; 0.3952 0.8809 0.9022; 0.6383 0.1409 0.1445; 0.5971 0.1060 0.3874; 0.6637 0.1161 0.6338; 0.6044 0.1357 0.8916; 0.4755 0.4015 0.1583; 0.6519 0.3601 0.3779; 0.6072 0.3689 0.6442; 0.6389 0.3876 0.9090; 0.6506 0.6104 0.1304; 0.6016 0.6151 0.3833; 0.6682 0.6121 0.6297; 0.6071 0.6393 0.8819; 0.6005 0.8839 0.1505; 0.6526 0.8657 0.3972; 0.6093 0.8696 0.6516; 0.6386 0.8875 0.9056; 0.8806 0.1372 0.1508; 0.8416 0.1319 0.3964; 0.9170 0.1461 0.6326; 0.8499 0.1285 0.8809; 0.8221 0.3796 0.1452; 0.8969 0.3868 0.3992; 0.8581 0.3881 0.6505; 0.8929 0.3701 0.9015; 0.9015 0.6310 0.1341; 0.8475 0.6384 0.3808; 0.9181 0.6441 0.6224; 0.8482 0.6200 0.8868; 0.8418 0.8683 0.1554; 0.9040 0.8817 0.3963; 0.8548 0.8907 0.6419; 0.8795 0.8602 0.8872"}}, "run_times": ["tighter r²SCAN+rVV10 relaxations of the phases in our DFT code, 5 runs (95 atoms): 70 to 163 s each on 8 vCPUs (AMD EPYC 9755, Intel Xeon).", "one route's r²SCAN+rVV10 relaxations and elastic bands in our DFT code, with starts and steps from PET-MAD, 4 runs (95 atoms): 885 to 2,822 s each on 8 vCPUs (AMD EPYC 9755).", "a search for paths with PET-MAD, and its r²SCAN+rVV10 saddles in our DFT code, 2 runs (95 atoms): 1,183 to 2,380 s each on 16 vCPUs (Intel Xeon 6975P-C).", "r²SCAN+rVV10 single points in our DFT code, with a search for lower electronic states and Bader charges (95 atoms): 2,859 s on 8 vCPUs (AMD EPYC 9755).", "the phases, bands and saddle relaxed again in r²SCAN, in our DFT code, with steps from PET-MAD (95 atoms): 2,745 s on 8 vCPUs (AMD EPYC 9755).", "tighter r²SCAN relaxations of the phases in our DFT code (95 atoms): 269 s on 8 vCPUs (AMD EPYC 9755).", "r²SCAN single points in our DFT code, with a search for lower electronic states (95 atoms): 974 s on 8 vCPUs (AMD EPYC 9755).", "the phases, bands and saddle relaxed again in PBEsol, in our DFT code, with steps from PET-MAD (95 atoms): 2,241 s on 8 vCPUs (AMD EPYC 9755).", "tighter PBEsol relaxations of the phases in our DFT code (95 atoms): 214 s on 8 vCPUs (AMD EPYC 9755).", "PBEsol single points in our DFT code, with a search for lower electronic states (95 atoms): 304 s on 8 vCPUs (AMD EPYC 9755).", "the phases, bands and saddle relaxed again in LDA, in our DFT code, with steps from PET-MAD (95 atoms): 3,163 s on 8 vCPUs (AMD EPYC 9755).", "tighter LDA relaxations of the phases in our DFT code (95 atoms): 234 s on 8 vCPUs (AMD EPYC 9755).", "LDA single points in our DFT code, with a search for lower electronic states (95 atoms): 284 s on 8 vCPUs (AMD EPYC 9755).", "HSE06 single points in our DFT code, with a search for lower electronic states (95 atoms): 73 s on one H100.", "r²SCAN+rVV10 single points in our DFT code, with a search for lower electronic states and Berry phases (95 atoms): 2,761 s on 8 vCPUs (AMD EPYC 9755).", "r²SCAN single points in our DFT code, with a search for lower electronic states and Berry phases (95 atoms): 3,006 s on 8 vCPUs (AMD EPYC 9755).", "PBEsol single points in our DFT code, with a search for lower electronic states and Berry phases (95 atoms): 996 s on 8 vCPUs (AMD EPYC 9755).", "LDA single points in our DFT code, with a search for lower electronic states and Berry phases (95 atoms): 834 s on 8 vCPUs (AMD EPYC 9755)."]}